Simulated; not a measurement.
{"formula": "CoAuAl2", "space_group": "P4/mmm", "property": "relaxed structure and formation energy", "method": {"name": "r²SCAN", "program": "our DFT code", "known_error": "On magnetic metals in our tests, it missed measured formation enthalpies by 0.08 eV per atom and volumes by 2% on average. Its competing phases and elements may have used any of our builds. Put on one zero, their energies agreed within 0.13 meV per atom in nine of ten, but about one magnetic run in fifty ended in another state."}, "notes": ["A learned potential took the relaxation's first steps, and DFT finished it. No distortion of lower symmetry was looked for, except any that an order of spins or orbitals brings, so the crystal may be unstable against one.", "The values with spin–orbit coupling rest on a further run, with no atom moved and the spins started along c. All the others leave it out. In our tests on six compounds, our DFT code and VASP differed by 0.01 eV per atom on average in the coupling's effect on the formation energy.", "The hull is built from a list of measured and predicted phases of these elements, in the same method. Most of those were relaxed by a learned potential and then loosely by DFT, which in a few left the potential's cell as it was.", "In our tests the cohesive energies of 22 transition metals missed by 0.4 eV per atom on average, and a compound carries its elements' errors in proportion.", "The states at the Fermi level are averaged over about 0.1 eV.", "The formation energy is relative to ferromagnetic fcc Co (lower in r²SCAN than its usual form), fcc Au and fcc Al.", "Our list of phases has no other structure of this formula, so none was compared.", "r²SCAN puts the magnetic metals Cr, Fe and Co too low in energy beside many of their compounds, so one that has been made can seem unstable, most of all where that element is among its competing phases. In our tests, the formation energies of CoSb, Co₂P, Zr₂Co, HfCo₂, FeGe, FeSi and Cr₃Si lay about 0.1 to 0.2 eV per atom above measured ones, but those of Pt's alloys with Cr or Fe (CrPt₃, FePt, FePt₃ and Fe₃Pt) lay about as far below.", "r²SCAN can give a metal moments that are too large, or that the real one lacks, and can choose the wrong order."], "structure": {"cell": {"a": 3.023, "c": 6.007}, "sites": [["Co", "1a", 0, 0, 0], ["Au", "1b", 0, 0, 0.5], ["Al", "2h", 0.5, 0.5, 0.2192]], "relaxed_in": "r²SCAN", "before_relaxation": {"source": "a calculated one from the Alexandria database", "space_group": "Pmma", "cell": {"a": 5.857, "b": 2.928, "c": 6.579}, "sites": [["Co", "2e", 0.25, 0, 0.0112], ["Au", "2e", 0.25, 0, 0.4763], ["Al", "4j", 0.011, 0.5, 0.7895]]}}, "values": {"formation_energy_eV_per_atom": -0.413, "energy_above_hull_meV_per_atom": 60, "cohesive_energy_eV_per_atom": 4.25, "band_gap_eV": 0.0, "states_at_fermi_level_per_eV_per_atom": 0.17, "unenhanced_sommerfeld_coefficient_mJ_per_K2_per_mol_of_atoms": 0.41, "density_g_per_cm3": 9.37, "volume_Å3_per_atom": 13.72, "magnetic_order": "antiferromagnetic", "kind_of_order_is_decided_in_this_method": true, "net_moment_μB_per_formula_unit": 0.0, "formation_energy_with_spin_orbit_eV_per_atom": -0.428, "band_gap_with_spin_orbit_eV": 0.0, "states_at_fermi_level_with_spin_orbit_per_eV_per_atom": 0.18, "dimensions_of_bonding": 3, "is_polar": false, "nearest_neighbours_Å": {"Co–Al": 2.51, "Au–Al": 2.72}, "neighbours": {"Co": "8 Al at 2.51 Å and 2 Au at 3.00 Å", "Au": "8 Al at 2.72 Å, 2 Co at 3.00 Å and 4 Au at 3.02 Å", "Al": "4 Co at 2.51 Å, 5 Al (1 at 2.63 and 4 at 3.02 Å) and 4 Au at 2.72 Å"}, "shortest_distances_of_other_pairs_Å": {"Co–Co": 3.02}, "lowest_mixture_of_other_formulas": [{"formula": "CoAl", "space_group": "Pm-3m", "share_of_atoms": 0.5, "formation_energy_eV_per_atom": -0.537, "structure_is_from": "the Materials Project"}, {"formula": "Au7Al4", "space_group": "P2_1/m", "share_of_atoms": 0.275, "formation_energy_eV_per_atom": -0.349, "structure_is_from": "our own calculations"}, {"formula": "AuAl2", "space_group": "Fm-3m", "share_of_atoms": 0.225, "formation_energy_eV_per_atom": -0.483, "structure_is_from": "the Materials Project"}], "energy_above_that_mixture_meV_per_atom": 60}, "notes_on_the_results": {"notes": ["The crystal's relaxation began in space group Pmma with 8 atoms in the primitive cell, and ended within 0.03 Å of the higher symmetry of space group P4/mmm."]}, "run_times": {"relaxation_and_ground_state": ["The learned potential PET-OMat, first guess at the structure, which DFT may not use (8 atoms): 11 s on 4 vCPUs (AMD EPYC).", "Our DFT code, r²SCAN single point, 18 runs: from 14 s (8 atoms, 300 k-points, spin-polarised, light settings) to 41 s (8 atoms, 768 k-points, spin-polarised) on 4 vCPUs (Intel Xeon), summing to 7.3 min.", "Our DFT code, r²SCAN single point, 13 runs (spin-polarised): from 7 s to 31 s (both of those: 16 atoms, 144 k-points, light settings) on 16 vCPUs, summing to 3.2 min.", "Our DFT code, r²SCAN relaxation, 10 runs: from 8 s (8 atoms, 360 k-points, 7 steps) to 64 s (16 atoms, 200 k-points, spin-polarised, 7 steps) on 16 vCPUs, summing to 5.5 min.", "Our DFT code, r²SCAN single point, 2 runs (spin-polarised, light settings): 65 s (8 atoms, 300 k-points) and 11 min (16 atoms, 128 k-points) on 4 vCPUs (Intel Xeon).", "Our DFT code, r²SCAN single point, 3 runs (16 atoms, spin-polarised, light settings): from 16 s (150 k-points) to 29 s (144 k-points) on 16 vCPUs, summing to 69 s.", "Our DFT code, r²SCAN single point with band energies (8 atoms, 768 k-points, bands at 196 k-points, spin-polarised): 23 s on 16 vCPUs (Intel Xeon).", "Our DFT code, r²SCAN single point with density of states (8 atoms, 200 k-points, 1,600-point k-mesh for the density of states, spin-polarised): 12 s on 16 vCPUs (Intel Xeon).", "Our DFT code, r²SCAN+SOC single point with density of states (8 atoms, 200 k-points, 1,600-point k-mesh for the density of states): 19 s on 16 vCPUs (AMD EPYC).", "Together these used 4.2 vCPU-hours."]}}